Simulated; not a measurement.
{"formula": "Zn3As2", "space_group": "P4_2/nmc", "property": "the band gap in LAK, TASK, mTASK or HLE17, semilocal stand-ins for a hybrid", "method": {"name": "a meta-GGA made for gaps, starting from the crystal as relaxed in r²SCAN", "program": "VASP 6.6.1", "settings": {"functional": "TASK"}, "run_in": "TASK", "in_general": "Each meta-GGA is self-consistent on the ground state's structure and magnetic order, without spin–orbit coupling. Against measured gaps, our mean signed errors for s–p semiconductors and for insulators over 4.5 eV were: TASK +0.1 and −0.5 eV, mTASK +0.4 and +0.5, LAK −0.2 and −2.4, HLE17 −0.3 and −1.7, and r²SCAN −0.6 and −2.5. All were low for oxides with empty d shells, and TASK averaged −0.7 in oxides and fluorides. VASP gives the levels, and our own scripts find the band edges. Any check in GPAW calls Libxc through a wrapper of our own for LAK and HLE17, and makes some of its PAW files afresh."}, "structure": {"origin_choice": 2, "cell": {"a": 8.316, "c": 11.736}, "sites": [["Zn", "8g", 0.25, 0.0302, 0.136], ["Zn", "8g", 0.25, 0.5029, 0.3951], ["Zn", "8g", 0.25, 0.5285, 0.8607], ["As", "4c", 0.75, 0.25, 0.0022], ["As", "4d", 0.25, 0.25, 0.4962], ["As", "8f", 0.002, 0.998, 0.25]], "relaxed_in": "r²SCAN", "starting_structure": "a calculated one from the Materials Project"}, "values": {"band_gap_in_TASK_in_eV": 0.63, "excess_of_the_least_direct_gap_over_the_band_gap_in_TASK_in_eV": 0}, "notes_on_the_results": {"notes": ["Band gap in TASK, by VASP, on the structure that r²SCAN gave: 0.63 eV, direct, at Γ.", "Band gap in r²SCAN itself, by our DFT code in the ground state: 0.22 eV, direct, at Γ."]}, "run_times": {"this_calculation": ["VASP, TASK ground state and band-edge search (40 atoms, 36 k-points): 62 min on 16 vCPUs (AMD EPYC)."]}}